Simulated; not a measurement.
{"material": "amorphous Si₀.₈Ti₀.₂O₂ on monolayer MoSe₂", "family": "amorphous insulators on monolayer channels", "design": {"channel": "MoSe2", "host": "Si", "guest": "Ti", "share": 0.2, "nitrogen": 0}, "what": "one cell of amorphous Si₀.₈Ti₀.₂O₂", "formula": "Ti8O80Si32", "method": "Quenched from the melt with the learned potential PET-MAD, which also gave the vibrations, and relaxed with its cell in r²SCAN (our DFT code). The gap with vibrations is from one snapshot, so its difference from the gap at rest is noisy. A gap is at Γ. It passes over one filled level for every 20 anions, and up to as many empty ones that are spread over fewer than ten atoms. The optical permittivity is from r²SCAN in VASP.", "check_against_measurements": {"summary": "This method failed its check, against 20 barriers for holes by photoemission on MoS₂ and WS₂ of one or more layers. A change of insulator was 1.31 eV off (root mean square), where 0.5 was allowed and predicting no change gives 1.28. The values were 1.0 eV off, and the worst, one each of TiO₂ and ZnO, 2.5 eV. Three changes of channel on silica were 0.95 eV off, against 0.57. Six conduction edges by internal photoemission were from 0.4 eV too low to 1.4 eV too high. These figures are from before hydrogen was tethered to the anions in the melt. The channel's gap, which the barrier for electrons subtracts, is unchecked, as are the density, the permittivity and the bonds.", "properties": {}}, "caveats": ["By our own rule, a cell is partly crystallised if its cations' strongest Bragg peak is over half a perfect crystal's. Glassy ones have 0.15 to 0.4 of it, and some lie between.", "The hybrid's gaps of these glasses can miss those of real films by about 2 eV either way. Silica's is 9.9 eV against a measured 8.9 (Afanas'ev and Stesmans, 2000)."], "quench_ps": 13.8, "partly_crystallised": false, "density_g_cm3": 2.349, "optical_permittivity_zz": 2.418, "gap_ev": {"r2scan": 4.529, "hse06": 5.87, "dielectric_dependent_pbe0": 8.428, "dielectric_dependent_pbe0_with_vibrations": 7.911}, "cations": {"Si": {"anions_around": 4.0, "median_bond_angstrom": 1.619}, "Ti": {"anions_around": 4.375, "median_bond_angstrom": 1.823}}, "largest_force_left_ev_angstrom": 0.045, "structure_from_learned_potential": {"lattice_angstrom": [[12.155, 0.0, 0.0], [0.0, 12.155, 0.0], [0.0, 0.0, 12.155]], "sites_fractional": [["O", 0.015, 0.1657, 0.1156], ["Si", 0.231, 0.3261, 0.9823], ["Ti", 0.4183, 0.0684, 0.1036], ["Si", 0.44, 0.8458, 0.7043], ["O", 0.3329, 0.9642, 0.0292], ["O", 0.1128, 0.082, 0.935], ["O", 0.219, 0.6223, 0.5755], ["O", 0.7642, 0.8646, 0.6007], ["O", 0.272, 0.4449, 0.4398], ["Si", 0.0779, 0.8765, 0.2103], ["O", 0.7307, 0.4224, 0.0763], ["Si", 0.9711, 0.5011, 0.2855], ["O", 0.2275, 0.1471, 0.7647], ["O", 0.5924, 0.2889, 0.9035], ["Ti", 0.7136, 0.2978, 0.9928], ["Si", 0.7508, 0.8082, 0.4784], ["O", 0.7094, 0.965, 0.9915], ["Si", 0.1771, 0.6491, 0.228], ["O", 0.1431, 0.7614, 0.715], ["Si", 0.4021, 0.0052, 0.5183], ["O", 0.2763, 0.4487, 0.9544], ["O", 0.1073, 0.5768, 0.9392], ["O", 0.6045, 0.4962, 0.4363], ["O", 0.9702, 0.8781, 0.6588], ["O", 0.1553, 0.9213, 0.3083], ["O", 0.7805, 0.6341, 0.0506], ["Ti", 0.6819, 0.0404, 0.117], ["O", 0.4204, 0.4268, 0.1816], ["Ti", 0.4305, 0.2743, 0.1951], ["O", 0.3432, 0.0931, 0.5959], ["O", 0.4623, 0.9153, 0.5942], ["O", 0.4281, 0.6421, 0.4909], ["Si", 0.7301, 0.5075, 0.6719], ["O", 0.1012, 0.1967, 0.336], ["O", 0.7129, 0.7249, 0.8666], ["O", 0.1233, 0.8327, 0.5096], ["O", 0.1278, 0.7592, 0.1718], ["O", 0.8161, 0.9387, 0.8019], ["Si", 0.8674, 0.9615, 0.3096], ["Ti", 0.0814, 0.2648, 0.2041], ["O", 0.8562, 0.5321, 0.2247], ["O", 0.3587, 0.7421, 0.6912], ["O", 0.2219, 0.6751, 0.351], ["Si", 0.5029, 0.2003, 0.409], ["Si", 0.6107, 0.6927, 0.79], ["O", 0.9794, 0.4344, 0.8222], ["Si", 0.0347, 0.127, 0.4289], ["Si", 0.8227, 0.5163, 0.0968], ["Ti", 0.5481, 0.633, 0.4087], ["O", 0.4894, 0.2124, 0.0749], ["O", 0.8306, 0.5353, 0.5899], ["O", 0.3319, 0.2445, 0.9538], ["O", 0.4864, 0.0522, 0.9373], ["Si", 0.8512, 0.937, 0.6737], ["O", 0.0186, 0.161, 0.754], ["O", 0.5401, 0.2243, 0.2842], ["Si", 0.2439, 0.6762, 0.6939], ["Si", 0.827, 0.9392, 0.9342], ["O", 0.6563, 0.4092, 0.6246], ["O", 0.6322, 0.7541, 0.448], ["O", 0.8607, 0.0661, 0.6377], ["O", 0.7893, 0.0081, 0.2129], ["Si", 0.1208, 0.1717, 0.8375], ["Si", 0.4436, 0.6837, 0.9623], ["O", 0.4903, 0.0718, 0.4419], ["Si", 0.4165, 0.9332, 0.9295], ["Si", 0.9347, 0.1773, 0.6515], ["O", 0.448, 0.412, 0.5586], ["O", 0.3117, 0.6673, 0.9459], ["O", 0.8363, 0.708, 0.4568], ["O", 0.6541, 0.6147, 0.6915], ["O", 0.774, 0.4588, 0.7872], ["O", 0.9531, 0.8713, 0.2592], ["O", 0.998, 0.6709, 0.5853], ["O", 0.934, 0.4841, 0.0284], ["Si", 0.1774, 0.9314, 0.4383], ["Si", 0.9067, 0.6099, 0.5107], ["O", 0.8692, 0.8199, 0.9763], ["O", 0.0789, 0.9586, 0.1067], ["O", 0.5402, 0.0062, 0.1607], ["O", 0.2825, 0.5958, 0.1659], ["O", 0.3851, 0.9223, 0.8006], ["Si", 0.2352, 0.5652, 0.9063], ["O", 0.3095, 0.939, 0.4502], ["Si", 0.3209, 0.1891, 0.6827], ["Si", 0.0563, 0.7867, 0.6159], ["O", 0.1925, 0.3172, 0.1111], ["Si", 0.3399, 0.3527, 0.5071], ["O", 0.8329, 0.2887, 0.9034], ["Si", 0.0291, 0.0585, 0.0356], ["O", 0.2452, 0.5709, 0.774], ["O", 0.4311, 0.2126, 0.7547], ["O", 0.8702, 0.2891, 0.6876], ["O", 0.3415, 0.1502, 0.2023], ["Si", 0.4124, 0.5599, 0.1743], ["O", 0.713, 0.181, 0.0812], ["O", 0.2784, 0.2942, 0.6099], ["Si", 0.8676, 0.3634, 0.7987], ["O", 0.9352, 0.0603, 0.3688], ["O", 0.4711, 0.8153, 0.9658], ["O", 0.4738, 0.616, 0.2794], ["O", 0.3814, 0.2611, 0.4174], ["Ti", 0.4689, 0.2064, 0.9006], ["O", 0.7844, 0.9051, 0.395], ["O", 0.5888, 0.2696, 0.4833], ["Si", 0.5757, 0.397, 0.5226], ["O", 0.959, 0.5324, 0.415], ["O", 0.1317, 0.2904, 0.8994], ["Si", 0.9855, 0.5313, 0.9144], ["O", 0.9889, 0.2003, 0.5312], ["O", 0.4759, 0.6144, 0.0703], ["O", 0.5151, 0.6326, 0.8615], ["Ti", 0.2908, 0.5943, 0.4544], ["O", 0.5605, 0.8037, 0.7389], ["O", 0.9933, 0.3724, 0.2564], ["Si", 0.8181, 0.7023, 0.9428], ["O", 0.9125, 0.0296, 0.9798], ["O", 0.1212, 0.0426, 0.4845], ["O", 0.0762, 0.564, 0.2343], ["O", 0.911, 0.6349, 0.8755]]}, "structure_after_r2scan": {"lattice_angstrom": [[12.329, -0.378, 0.026], [-0.378, 11.996, -0.042], [0.026, -0.042, 12.256]], "sites_fractional": [["O", 0.0124, 0.1619, 0.12], ["Si", 0.2365, 0.338, 0.985], ["Ti", 0.4335, 0.0576, 0.1006], ["Si", 0.4496, 0.8423, 0.6943], ["O", 0.3481, 0.9514, 0.0209], ["O", 0.1114, 0.0797, 0.9405], ["O", 0.2064, 0.6247, 0.5736], ["O", 0.7659, 0.8606, 0.6004], ["O", 0.2641, 0.4348, 0.4611], ["Si", 0.078, 0.8766, 0.2148], ["O", 0.7366, 0.4154, 0.0802], ["Si", 0.9651, 0.5005, 0.2844], ["O", 0.2325, 0.118, 0.7709], ["O", 0.605, 0.2923, 0.9028], ["Ti", 0.7227, 0.2912, 0.995], ["Si", 0.7499, 0.8044, 0.4786], ["O", 0.7093, 0.9585, 0.99], ["Si", 0.1775, 0.6497, 0.2318], ["O", 0.1418, 0.7736, 0.7051], ["Si", 0.4049, 0.0037, 0.5191], ["O", 0.2662, 0.4665, 0.9535], ["O", 0.1061, 0.5988, 0.9439], ["O", 0.5947, 0.4983, 0.4452], ["O", 0.9685, 0.8794, 0.6634], ["O", 0.1593, 0.9309, 0.3069], ["O", 0.7767, 0.63, 0.045], ["Ti", 0.6938, 0.0307, 0.1194], ["O", 0.4048, 0.4319, 0.1676], ["Ti", 0.4154, 0.2766, 0.1632], ["O", 0.3671, 0.0915, 0.6085], ["O", 0.4717, 0.9131, 0.584], ["O", 0.4203, 0.6345, 0.4958], ["Si", 0.7289, 0.4952, 0.6719], ["O", 0.1023, 0.2129, 0.3338], ["O", 0.7118, 0.7191, 0.861], ["O", 0.1054, 0.8415, 0.5015], ["O", 0.1267, 0.7592, 0.1804], ["O", 0.8142, 0.9393, 0.8004], ["Si", 0.8739, 0.9578, 0.3113], ["Ti", 0.0722, 0.2733, 0.2026], ["O", 0.8584, 0.5416, 0.2223], ["O", 0.3535, 0.7463, 0.6835], ["O", 0.2242, 0.6708, 0.3538], ["Si", 0.4791, 0.205, 0.4005], ["Si", 0.609, 0.6827, 0.7855], ["O", 0.9857, 0.4411, 0.8287], ["Si", 0.0426, 0.1353, 0.4278], ["Si", 0.8247, 0.5194, 0.0965], ["Ti", 0.5379, 0.6303, 0.4121], ["O", 0.5077, 0.2055, 0.0739], ["O", 0.8238, 0.5279, 0.5857], ["O", 0.3522, 0.279, 0.9867], ["O", 0.4951, 0.0588, 0.9362], ["Si", 0.8528, 0.9358, 0.6742], ["O", 0.0313, 0.1582, 0.7516], ["O", 0.5019, 0.2464, 0.2781], ["Si", 0.2346, 0.6847, 0.6886], ["Si", 0.8247, 0.9383, 0.9316], ["O", 0.6518, 0.3942, 0.6243], ["O", 0.6286, 0.7521, 0.451], ["O", 0.8684, 0.0656, 0.6367], ["O", 0.803, 0.9996, 0.2106], ["Si", 0.1302, 0.161, 0.8373], ["Si", 0.4482, 0.6885, 0.9594], ["O", 0.4762, 0.0718, 0.426], ["Si", 0.4325, 0.9323, 0.9209], ["Si", 0.948, 0.1778, 0.6523], ["O", 0.4437, 0.4025, 0.5699], ["O", 0.3173, 0.6822, 0.9412], ["O", 0.8286, 0.7032, 0.457], ["O", 0.6523, 0.5976, 0.6952], ["O", 0.781, 0.45, 0.7824], ["O", 0.9568, 0.8656, 0.2688], ["O", 0.9895, 0.6725, 0.5843], ["O", 0.9353, 0.4939, 0.0301], ["Si", 0.1749, 0.9394, 0.4374], ["Si", 0.8991, 0.6082, 0.5081], ["O", 0.8661, 0.8206, 0.9723], ["O", 0.0709, 0.9543, 0.1086], ["O", 0.5521, 0.0028, 0.1636], ["O", 0.2797, 0.605, 0.1643], ["O", 0.408, 0.9227, 0.7923], ["Si", 0.2297, 0.5824, 0.9059], ["O", 0.3022, 0.9356, 0.4641], ["Si", 0.324, 0.179, 0.6946], ["Si", 0.05, 0.7923, 0.6128], ["O", 0.1824, 0.3262, 0.1074], ["Si", 0.331, 0.3428, 0.5234], ["O", 0.8394, 0.2878, 0.9048], ["Si", 0.0265, 0.0552, 0.0389], ["O", 0.2298, 0.5841, 0.7745], ["O", 0.4231, 0.2213, 0.7747], ["O", 0.8867, 0.2872, 0.6917], ["O", 0.3381, 0.1405, 0.1753], ["Si", 0.4048, 0.5663, 0.1716], ["O", 0.7242, 0.1741, 0.084], ["O", 0.2728, 0.2807, 0.6278], ["Si", 0.8758, 0.3635, 0.7999], ["O", 0.9437, 0.0605, 0.3705], ["O", 0.4917, 0.8197, 0.9556], ["O", 0.4674, 0.6131, 0.2815], ["O", 0.3608, 0.2489, 0.4341], ["Ti", 0.4765, 0.2177, 0.9121], ["O", 0.7869, 0.9025, 0.3955], ["O", 0.5736, 0.2702, 0.4717], ["Si", 0.5669, 0.3926, 0.5261], ["O", 0.9515, 0.5334, 0.4124], ["O", 0.1579, 0.2844, 0.8897], ["Si", 0.9869, 0.5431, 0.9171], ["O", 0.0005, 0.2049, 0.5327], ["O", 0.4721, 0.6263, 0.0715], ["O", 0.5119, 0.6268, 0.8614], ["Ti", 0.2822, 0.5876, 0.4593], ["O", 0.5622, 0.7885, 0.7245], ["O", 0.9741, 0.3691, 0.2532], ["Si", 0.8144, 0.6996, 0.9373], ["O", 0.9113, 0.0317, 0.9791], ["O", 0.1319, 0.0571, 0.4785], ["O", 0.0783, 0.5561, 0.2374], ["O", 0.909, 0.6372, 0.8736]]}, "run_times": ["r²SCAN and HSE06 on the channel in our DFT code, 2 runs (3 to 12 atoms): 10 to 58 s each on 16 vCPUs (AMD EPYC).", "melt, quench and vibrations of the glass with PET-MAD, 6 runs (120 atoms): 1,881 to 2,859 s each on 4 vCPUs (AMD EPYC).", "r²SCAN relaxation of the glass in our DFT code, 6 runs (120 atoms): 203 to 392 s each on 16 vCPUs (AMD EPYC).", "levels of the glass in our DFT code, once with HSE06 and twice with dielectric-dependent PBE0, 6 runs (120 atoms): 291 to 526 s each on 16 vCPUs (AMD EPYC, Intel Xeon).", "melt and quench of the film with PET-MAD, 16 runs (147 atoms): 1,664 to 4,268 s each on 4 vCPUs (AMD EPYC).", "relaxation of the sheet on the film with PET-MAD and D3, 16 runs (183 atoms): 338 to 1,310 s each on 4 vCPUs (AMD EPYC).", "r²SCAN+rVV10 relaxation of the stack in our DFT code, 16 runs (183 atoms): 90 to 190 s each on 16 vCPUs (AMD EPYC, Intel Xeon)."]}